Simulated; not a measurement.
{"formula": "YSc2Se3", "space_group": "Immm", "property": "optical response and colour of a metal", "method": {"name": "r²SCAN", "program": "dft", "known_error": "In our tests on 21 metals, its reflectance near 633 nm missed the measured one by 4 percentage points in the median, but by 19 to 28 in copper, TiN and AuAl₂, and in an earlier test by 38 in VN."}, "notes": ["The spectrum is that of independent particles, without local fields or spin–orbit coupling. The free electrons' damping isn't calculated, but taken as 0.1 eV. The transitions between bands are smeared by 0.1 eV, and their lifetimes, which would smooth peaks and dips, are left out.", "A reflectance is a flat surface's at normal incidence, and the colour is that of its mirror reflection in daylight. They and ε are means over polarisations. The film is free-standing and has that mean ε, and the sunlight is AM1.5G. The sphere is far smaller than the wavelength, and a value for a range is a mean over photon energy. The dip is the lowest clear local minimum from 390 to 750 nm, and its place is only rough.", "The lowest plasmon is taken as the first energy at which ε₁ rises through zero with an ε₂ under 2, or under 5 if that zero is sharp. The strongest peak of energy loss can lie far higher. Over 8 eV ε₁ often grazes zero, so the plasmon can be many eV wide, and another zero could have counted. Its energy hasn't been tested against measurement."], "values": {"unscreened_plasma_energy_of_free_electrons_eV": 4.95, "least_unscreened_plasma_energy_over_polarisations_eV": 3.81, "polarisation_of_plasmon_and_onset": "along b", "lowest_plasmon_eV": 18.25, "interband_onset_eV": null, "reflectance_percent": {"450 nm": 11, "550 nm": 43, "633 nm": 60, "650 nm": 63}, "permittivity_at_633_nm": {"ε1": -3.9, "ε2": 3.3}, "dip_in_reflectance": {"wavelength_nm": 410, "reflectance_percent": 6}, "interband_ε2": {"0.5 eV": 75, "0.75 eV": 21, "1 eV": 8.3, "1.25 eV": 5.0, "1.5 eV": 3.7, "2 eV": 2.9, "3 eV": 1.2, "5 eV": 7.2}, "plasmonic_quality_−ε1/ε2_at_633_nm": 1.2, "colour_CIELAB": {"L*": 72, "a*": 4, "b*": 49, "C*": 49}, "sunlight_absorbed_by_an_opaque_piece_percent": 38, "daylight_through_a_10_nm_film_percent": 74, "width_of_hyperbolic_range_eV": 0.0, "absorption_of_a_small_sphere_in_water_um2_per_um3": {"400 to 700 nm": 42, "700 to 1350 nm": 9.5}, "mean_interband_ε2_from_800_to_2500_nm": 17}, "structure": {"cell": {"a": 3.947, "b": 5.57, "c": 11.784}, "sites": [["Y", "2a", 0, 0, 0], ["Sc", "4i", 0, 0, 0.3434], ["Se", "2d", 0.5, 0, 0.5], ["Se", "4j", 0.5, 0, 0.1769]], "relaxed_in": "r²SCAN", "starting_structure": "a calculated one from the Alexandria database"}, "ground_state": {"method": "r²SCAN", "program": "dft", "energy_above_hull_meV_per_atom": 35, "magnetic_order": "none"}, "notes_on_the_results": {"notes": ["The free electrons' plasma energy is 4.95 eV (5.1 along a, 5.7 along b and 3.8 along c). The plasmon is given for light polarised along b, where the crystal conducts best. That polarisation's ε₁ first rises through zero at 2.59 eV, but with an ε₂ of 2.4 that is too damped to count as a plasmon. With such a loss a zero counts only if its width is under a fifth of its energy, and this one's width is 0.86 eV. The lowest zero that is sharp, or has little loss, is the plasmon at 18.25 eV. By axis, the lowest plasmons are: none under 8 eV (a zero at 2.54 eV is too damped) along a, none under 8 eV (a zero at 2.59 eV is too damped) along b and 2.59 eV (a zero at 0.34 eV is too damped) along c.", "Up to 8 eV, the mean ε₂ of the transitions between bands has a local peak of 8.4 at 5.7 eV. For light polarised along b, the ε₂ of the transitions between bands is already over 1 at 0.3 eV, the lowest energy that is looked at, so no onset is given. A clear window, in which it stays under 1 just above the plasmon, is looked for only where the plasmon lies under 5 eV.", "At 633 nm, by axis, ε is −4.1 + 2.9i along a, −2.8 + 4.0i along b and −4.9 + 2.9i along c. Depending on the polarisation, it reflects 63% along a, 48% along b and 68% along c, a contrast of 20 points.", "Between 0.5 and 5 eV, a small sphere of it in water absorbs with its most prominent peak at 2.12 eV, where its cross-section for each volume is 74 μm² per μm³ and ε is −3.4 + 2.5i for the polarisation that absorbs most. The sphere's plasmon needs ε₁ near −3.5 and a small ε₂.", "From 0.34 eV to 0.44 eV, ε₁ is negative for one polarisation and positive for another, and that is the widest of several such stretches. But to count as hyperbolic it has to be larger in size than ε₂ in both, and no such range is 0.05 eV wide. Within that stretch it comes nearest at 0.40 eV, where ε is −146 + 84i along a, −189 + 69i along b and 25 + 148i along c."]}, "run_times": {"this_property": ["r²SCAN single point with independent-particle optics (6 atoms, 480 k-points, 240-point k-mesh for the optics, 96 bands, k·p interpolation between the k-points): 47 s on 4 vCPUs (AMD EPYC)."]}}